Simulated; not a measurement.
{"formula": "KLiMn2Si4O12", "space_group": "C2/m", "property": "band gap and magnetic moments under pressure", "method": {"name": "r²SCAN+U (U = 1.7 eV on Mn), from cells of slightly less and more volume with the shape and atoms relaxed, at 0 K", "program": "dft", "known_error": "In our tests of r²SCAN on nine mostly stiff crystals without moments, the gap's dE/d ln V was on average 1.0 eV from the measured one and its dE/dP 7 meV per GPa, though a soft crystal's error per GPa can be many times that, and those tests say nothing of a magnet's slopes."}, "notes": ["The remaining notes are on the crystal's structure and ground state.", "In our tests on oxides, the gap in r²SCAN with a U missed measured ones by 0.5 eV on average, and was about as often too wide as too narrow.", "r²SCAN+U can choose the wrong magnetic order, or give one to a crystal that really has none."], "caution": "Some of these results are doubtful; see the notes after them.", "structure": {"cell": {"a": 5.296, "b": 8.93, "c": 10.081, "beta": 97.83}, "sites": [["K", "2a", 0, 0, 0], ["Li", "2d", 0, 0.5, 0.5], ["Mn", "4h", 0, 0.1528, 0.5], ["Si", "8j", 0.0621, 0.3296, 0.2268], ["O", "4i", 0.1098, 0, 0.3969], ["O", "4i", 0.4528, 0, 0.8318], ["O", "8j", 0.106, 0.3212, 0.386], ["O", "8j", 0.2043, 0.2495, 0.8395]], "relaxed_in": "r²SCAN+U (U = 1.7 eV on Mn)", "starting_structure": "a measured one from the Crystallography Open Database"}, "values": {"gap_slope_with_pressure_meV_per_GPa": -16.2, "gap_slope_with_log_volume_eV": 0.94, "least_direct_gap_slope_with_log_volume_eV": 1.04, "log_moment_slope_with_log_volume": 0.07, "hydrostatic_bulk_modulus_GPa": 57.8}, "ground_state": {"method": "r²SCAN+U", "program": "dft", "energy_above_hull_meV_per_atom": 0, "band_gap_eV": 2.72, "magnetic_order": "antiferromagnetic"}, "notes_on_the_results": {"notes": ["With 2% less and more volume (steps of 0.02 in ln V), and the shape and atoms relaxed, in the same magnetic order, the pressure changes by +1.27 and −1.05 GPa, which is a bulk modulus of 57.8 GPa. Each 1% of volume changes a by 0.13%, b by 0.11% and c by 0.74%, and the angles too.", "The r²SCAN+U gap changes by −21 meV when squeezed and by +16 meV when stretched, so dE/d ln V is 0.94 eV and dE/dP is −16.2 meV per GPa.", "The least direct gap changes by −23 meV when squeezed and by +18 meV when stretched, so its dE/d ln V is 1.04 eV and its dE/dP is −18.0 meV per GPa.", "The integral of the spin density's size, which is 0.41 μB per atom, changes by −0.14% when squeezed and by +0.14% when stretched, so d ln m/d ln V is 0.07.", "A slope of under 1 eV in the volume is within the method's error, so even its sign is unsure."]}, "run_times": {"this_property": ["r²SCAN+U relaxation in a fixed cell, 9 runs (20 atoms, 192 k-points, spin-polarised): from 33 s (1 step) to 89 s (6 steps) on 16 vCPUs (AMD EPYC), summing to 9.8 min.", "r²SCAN+U single point with band energies, 3 runs (20 atoms, 192 k-points, bands at 58 k-points, spin-polarised): 31 to 37 s each on 16 vCPUs (AMD EPYC), summing to 1.7 min.", "Together these used 3.1 vCPU-hours."]}}